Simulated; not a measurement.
{"formula": "SrMgSnSe4", "space_group": "Fdd2", "property": "the band gap in LAK, TASK, mTASK or HLE17, semilocal stand-ins for a hybrid", "method": {"name": "a meta-GGA made for gaps, starting from the crystal as relaxed in r²SCAN+rVV10", "program": "VASP 6.6.1", "settings": {"functional": "TASK"}, "run_in": "TASK", "in_general": "Each meta-GGA is self-consistent on the ground state's structure and magnetic order, without spin–orbit coupling. Against measured gaps, our mean signed errors for s–p semiconductors and for insulators over 4.5 eV were: TASK +0.1 and −0.5 eV, mTASK +0.4 and +0.5, LAK −0.2 and −2.4, HLE17 −0.3 and −1.7, and r²SCAN −0.6 and −2.5. All were low for oxides with empty d shells, and TASK averaged −0.7 in oxides and fluorides. VASP gives the levels, and our own scripts find the band edges. Any check in GPAW calls Libxc through a wrapper of our own for LAK and HLE17, and makes some of its PAW files afresh."}, "values": {"band_gap_in_TASK_in_eV": 2.96, "excess_of_the_least_direct_gap_over_the_band_gap_in_TASK_in_eV": 0}, "structure": {"cell": {"a": 21.787, "b": 21.918, "c": 13.425}, "sites": [["Sr", "8a", 0, 0, 0], ["Sr", "8a", 0, 0, 0.496], ["Sr", "16b", 0.0018, 0.2473, 0.9976], ["Mg", "16b", 0.0732, 0.3745, 0.283], ["Mg", "16b", 0.1126, 0.3764, 0.7501], ["Sn", "16b", 0.0693, 0.1252, 0.2067], ["Sn", "16b", 0.1151, 0.1246, 0.7473], ["Se", "16b", 0.0319, 0.1232, 0.8767], ["Se", "16b", 0.0328, 0.3758, 0.6137], ["Se", "16b", 0.037, 0.3743, 0.1026], ["Se", "16b", 0.0389, 0.1268, 0.3875], ["Se", "16b", 0.1231, 0.2147, 0.6286], ["Se", "16b", 0.1236, 0.0365, 0.6249], ["Se", "16b", 0.124, 0.0348, 0.1288], ["Se", "16b", 0.1241, 0.2146, 0.1257]], "relaxed_in": "r²SCAN+rVV10", "starting_structure": "a measured one from the Crystallography Open Database"}, "notes_on_the_results": {"notes": ["Band gap in TASK, by VASP, on the structure that r²SCAN+rVV10 gave: 2.96 eV, direct, at Γ.", "Band gap in r²SCAN+rVV10 itself, by our DFT code in the ground state: 2.40 eV, direct, at Γ."]}, "run_times": {"this_calculation": ["VASP, TASK ground state and band-edge search (56 atoms, 2×2×2 k-mesh): 46 min on 60 vCPUs (AMD EPYC)."]}}